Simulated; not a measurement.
{"formula": "SrAu9Zn3", "space_group": "C2/m", "property": "relaxed structure and formation energy", "method": {"name": "r²SCAN", "program": "dft", "known_error": "On alloys and other crystals with few anions or none in our tests, it missed measured formation enthalpies by 0.05 eV per atom and volumes by 1.5% on average. Its competing phases and elements may have used any of our builds. Put on one zero, their energies agreed within 0.13 meV per atom in nine of ten, but about one magnetic run in fifty ended in another state."}, "notes": ["A learned potential took the relaxation's first steps, and DFT finished it. No distortion of lower symmetry was looked for, except any that an order of spins or orbitals brings, so the crystal may be unstable against one.", "The values with spin–orbit coupling rest on a further run, with no atom moved. All the others leave it out.", "The hull is built from a list of measured and predicted phases of these elements, in the same method. Most of those were relaxed by a learned potential and then loosely by DFT, which in a few left the potential's cell as it was.", "In our tests the cohesive energies of 22 transition metals missed by 0.4 eV per atom on average, and a compound carries its elements' errors in proportion.", "The states at the Fermi level are averaged over about 0.1 eV.", "A label such as Au1 counts that element's sites, in the structure's order.", "The formation energy is relative to fcc Sr (ferromagnetic in r²SCAN, unlike the real metal; the moments lower that metal by about 8 meV per Sr atom), fcc Au and hcp Zn.", "Our list of phases has no other structure of this formula, so none was compared."], "structure": {"cell": {"a": 5.379, "b": 13.373, "c": 6.93, "beta": 108.67}, "sites": [["Sr", "2a", 0, 0, 0], ["Au", "2c", 0, 0, 0.5], ["Au", "8j", 0.0801, 0.3896, 0.2173], ["Au", "8j", 0.1359, 0.1787, 0.3335], ["Zn", "2d", 0, 0.5, 0.5], ["Zn", "4e", 0.25, 0.25, 0]], "relaxed_in": "r²SCAN", "before_relaxation": {"source": "a calculated one from the Alexandria database", "space_group": "C2/m", "cell": {"a": 5.454, "b": 13.52, "c": 7.001, "beta": 108.9}, "sites": [["Sr", "2a", 0, 0, 0], ["Au", "2c", 0, 0, 0.5], ["Au", "8j", 0.0827, 0.3895, 0.2174], ["Au", "8j", 0.1389, 0.1783, 0.3349], ["Zn", "2d", 0, 0.5, 0.5], ["Zn", "4e", 0.25, 0.25, 0]]}}, "values": {"formation_energy_eV_per_atom": -0.338, "energy_above_hull_meV_per_atom": 0, "cohesive_energy_eV_per_atom": 3.18, "band_gap_eV": 0.0, "states_at_fermi_level_per_eV_per_atom": 0.29, "unenhanced_sommerfeld_coefficient_mJ_per_K2_per_mol_of_atoms": 0.68, "density_g_per_cm3": 14.46, "volume_Å3_per_atom": 18.16, "magnetic_order": "none", "formation_energy_with_spin_orbit_eV_per_atom": -0.338, "band_gap_with_spin_orbit_eV": 0.0, "states_at_fermi_level_with_spin_orbit_per_eV_per_atom": 0.3, "dimensions_of_bonding": 3, "is_polar": false, "nearest_neighbours_Å": {"Au–Zn": 2.6, "Sr–Au": 3.24}, "neighbours": {"Sr": "14 Au at 3.24 to 3.46 Å and 6 Zn (4 at 3.60 and 2 at 3.64 Å)", "Au1": "2 Zn at 2.69 Å, 8 Au (4 at 2.85 and 4 at 2.88 Å) and 2 Sr at 3.46 Å [icosahedron]", "Au2": "3 Zn (1 at 2.60, 1 at 2.68 and 1 at 2.73 Å), 7 Au at 2.85 to 3.13 Å and 2 Sr at 3.34 and 3.42 Å [distorted icosahedron]", "Au3": "3 Zn (2 at 2.74 and 1 at 3.07 Å), 9 Au at 2.85 to 3.30 Å and 1 Sr at 3.24 Å", "Zn1": "10 Au (4 at 2.60, 2 at 2.69 and 4 at 3.07 Å) and 2 Sr at 3.64 Å [distorted icosahedron]", "Zn2": "8 Au (2 at 2.68, 2 at 2.73 and 4 at 2.74 Å), 2 Zn at 2.69 Å and 2 Sr at 3.60 Å [icosahedron]"}, "lowest_mixture_of_other_formulas": [{"formula": "Au5Zn3", "space_group": "Ibam", "share_of_atoms": 0.392, "formation_energy_eV_per_atom": -0.192, "structure_is_from": "the Materials Project"}, {"formula": "SrAu5", "space_group": "P6/mmm", "share_of_atoms": 0.336, "formation_energy_eV_per_atom": -0.482, "structure_is_from": "the Materials Project"}, {"formula": "SrAu8Zn4", "space_group": "I4/mmm", "share_of_atoms": 0.273, "formation_energy_eV_per_atom": -0.359, "structure_is_from": "Alexandria"}], "energy_above_that_mixture_meV_per_atom": -3}, "notes_on_the_results": {"notes": ["The relaxed crystal is itself among the listed phases, one from Alexandria.", "No lower state came from starting with parallel spins."]}, "run_times": {"relaxation_and_ground_state": ["The learned potential PET-MAD, first guess at the structure, which DFT may not use (13 atoms): 17 s on 4 vCPUs (AMD EPYC).", "r²SCAN single point, 2 runs (13 atoms): 20 s (40 k-points, spin-polarised) and 23 s (160 k-points, light settings) on 4 vCPUs (AMD EPYC).", "r²SCAN single point, 3 runs (13 atoms): from 13 s to 15 s (both of those: 160 k-points, spin-polarised, light settings) on 16 vCPUs (AMD EPYC), summing to 42 s.", "r²SCAN relaxation, 2 runs (13 atoms, 5 steps): 18 s (192 k-points) and 28 s (420 k-points) on 16 vCPUs (AMD EPYC).", "r²SCAN single point with band energies (13 atoms, 240 k-points, bands at 294 k-points): 25 s on 16 vCPUs (AMD EPYC).", "r²SCAN single point with density of states (13 atoms, 81 k-points, 648-point k-mesh for the density of states): 18 s on 16 vCPUs (AMD EPYC).", "r²SCAN+SOC single point with density of states (13 atoms, 81 k-points, 648-point k-mesh for the density of states): 46 s on 16 vCPUs (AMD EPYC).", "Together these used 51 vCPU-minutes."]}}